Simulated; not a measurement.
{"formula": "Ca2AgP", "space_group": "P2_1/m", "property": "refractive index and optical absorption", "method": {"name": "r²SCAN by independent particles, moved to HSE06's gap, without excitons, local fields, phonons or spin–orbit coupling", "program": "dft", "known_error": "In our tests on 54 crystals with direct gaps over 1.2 eV, it missed the refractive index measured below the gap by 3% on average, while Abbe numbers were about a quarter too high, and absorption near the edge was often only half the measured."}, "notes": ["The onsets share the error of HSE06's gap. In our tests on 80 compounds of Cu or Ag, HSE06 missed the measured gap by 0.35 eV on average, and was usually too narrow.", "Coordinates of k are in the reciprocal axes of the conventional cell."], "caution": "The crystal's structure or ground state is in some doubt; see the notes after the results.", "values": {"refractive_index_at_long_wavelengths": 3.83, "electronic_permittivity": 14.7, "refractive_index_at_589_nm": 3.42, "refractive_index_at_589_nm_by_polarisation": {"nearly perpendicular to the bc plane": 2.74, "at 3° from c": 2.79, "along b": 4.49}, "birefringence_at_long_wavelengths": 0.458, "birefringence_at_589_nm": 1.746, "abbe_number": null, "onset_of_direct_absorption_at_1_per_μm_eV": 0.82, "onset_above_band_gap_eV": 0.43, "onset_of_direct_absorption_at_10_per_μm_eV": 1.04, "direct_absorption_at_589_nm_per_μm": 40, "efficiency_of_an_ideal_solar_cell_0.5_μm_thick_by_direct_absorption_percent": 6.9}, "structure": {"cell": {"a": 5.964, "b": 4.347, "c": 7.886, "beta": 110.04}, "sites": [["Ca", "2e", 0.2104, 0.25, 0.4296], ["Ca", "2e", 0.2293, 0.25, 0.9306], ["Ag", "2e", 0.6581, 0.25, 0.7833], ["P", "2e", 0.6672, 0.25, 0.2936]], "relaxed_in": "r²SCAN", "starting_structure": "a calculated one from the Open Quantum Materials Database"}, "ground_state": {"method": "r²SCAN", "program": "dft", "energy_above_hull_meV_per_atom": 105, "magnetic_order": "none"}, "notes_on_the_results": {"notes": ["Every transition is moved up by 0.13 eV, which makes the least direct gap 0.82 eV, as in HSE06. The band gap in HSE06 is 0.39 eV, and without phonons nothing is absorbed between the two.", "The transition across r²SCAN's least direct gap, at a point near k = (0.31, 0, 0.34), is allowed: its Kane energy 2|p|²/m is 1.33 eV, as a mean over polarisations.", "Some polarisation reaches 1 per μm at 0.82 eV, and at 1.14 eV all of them do, a spread of 0.32 eV. The first polarisation lies nearly perpendicular to the ab plane and the last along b, 90° apart.", "Up to 8 eV, the mean ε₂, smoothed by 0.1 eV, has peaks of 17 at 1.7 eV and 12 at 2.8 eV.", "Light of 589 nm lies above the direct gap, so the index there is the real part of a complex one, which we haven't tested and which can change fast with the wavelength. The mean index doesn't rise from 656 nm to 486, where it is 3.33 and 2.95, so it has no Abbe number.", "Sunlight (AM1.5G) offers 67.1 mA/cm² above the band gap of 0.39 eV, of which a film 500 nm thick on a mirror, with no reflection at its front, absorbs 53.0 by direct transitions. With only the radiative loss of a perfect absorber with that gap, a film's efficiency would be 6.9%.", "The remaining notes are on the crystal's structure and ground state.", "In r²SCAN, a gap as narrow as this crystal's is often half the real one, or less."]}, "run_times": {"this_property": ["HSE06 single point with band energies (8 atoms, 80 k-points, bands at 7 k-points): 20 s on 16 vCPUs (AMD EPYC).", "r²SCAN single point with independent-particle optics (8 atoms, 160 k-points, 80-point k-mesh for the optics, 100 bands, k·p interpolation between the k-points): 57 s on 4 vCPUs (AMD EPYC).", "r²SCAN single point with independent-particle optics (8 atoms, 160 k-points, 1 k-point for the optics, 33 empty bands): 21 s on 4 vCPUs (AMD EPYC).", "Together these used 11 vCPU-minutes."]}}